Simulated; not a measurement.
{"formula": "Ba3Zn2As4", "space_group": "C2/m", "property": "vacancy", "of": {"defect": "Ba vacancy", "site": ["Ba", "2a", 0, 0, 0], "charge": 0}, "method": {"name": "r²SCAN+rVV10 supercell, relaxed in a fixed cell", "program": "dft", "known_error": "In 25 pure metals the vacancy's energy was 0.3 eV from the measured one on average and up to 1.1 eV off; no alloy or metallic compound was checked, and of magnetic compounds only two oxides, whose O vacancies were 0.3 and 0.9 eV too high."}, "notes": ["It is in a supercell of 72 atoms that repeats every 11.5 Å.", "In the compound the chemical potential of Ba is at most its element's, and wherever it is lower, the vacancy costs less by as much.", "An element's sites are numbered in the order in which the structure lists them."], "caution": "The crystal's structure or ground state is in some doubt; see the notes after the results.", "values": {"formation_energy_with_its_atom_put_in_its_element_eV": 3.78, "the_same_with_no_atom_moved_eV": 4.12, "element_as": "bcc Ba (space group Im-3m)", "change_of_net_moment_muB": 0.0}, "structure": {"cell": {"a": 16.849, "b": 4.467, "c": 7.201, "beta": 113.36}, "sites": [["Ba", "2a", 0, 0, 0], ["Ba", "4i", 0.1444, 0, 0.5835], ["Zn", "4i", 0.3297, 0, 0.0395], ["As", "4i", 0.2062, 0, 0.1625], ["As", "4i", 0.4887, 0, 0.3198]], "relaxed_in": "r²SCAN+rVV10", "starting_structure": "a measured one from the Crystallography Open Database"}, "ground_state": {"method": "r²SCAN+rVV10", "program": "dft", "energy_above_hull_meV_per_atom": 3, "magnetic_order": "none"}, "notes_on_the_results": {"notes": ["Of the sites that DFT relaxed, the cheapest is Ba1.", "Relaxing moves the nearest atoms: 6 As by under 0.01 Å on average; 4 Zn by 0.01 Å inwards.", "A learned potential (PET-OMat) gave DFT its first guesses, and found no other low minimum by pushing the atoms around this vacancy. Also relaxed: Ba2, 0.56 eV higher (its largest move is Ba's 0.32 Å). That comparison is only on the relaxation's coarser k-points.", "The remaining notes are on the crystal's structure and ground state.", "The ground state's bands, in r²SCAN+rVV10, touch or overlap only slightly, and that functional can close a real gap."]}, "run_times": {"this_property": ["The learned potential PET-OMat, relaxations of a supercell with a vacancy (71 atoms, 2 defect positions): 89 s on 16 vCPUs (AMD EPYC).", "r²SCAN+rVV10 relaxation in a fixed cell, 4 runs (8 k-points): from 34 s (71 atoms, 5 steps) to 58 s (71 atoms, 6 steps) on 16 vCPUs (AMD EPYC), summing to 3.1 min.", "r²SCAN+rVV10 single point, 10 runs: from 10 s (9 atoms, 240 k-points) to 71 s (71 atoms, 8 k-points, spin-polarised) on 16 vCPUs (AMD EPYC), summing to 8.3 min.", "r²SCAN+rVV10 single point (9 atoms, 64 k-points): 10 s on 4 vCPUs (AMD EPYC).", "Together these used 3.4 vCPU-hours.", "Its runs, timed or not, include those on the perfect crystal, but not any shared ones behind its element's energy."]}}